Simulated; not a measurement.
{"formula": "CrTa2O6", "space_group": "P4_2/mnm", "property": "magnetic moments under pressure", "method": {"name": "r²SCAN+U (U = 1 eV on Cr), from cells of slightly less and more volume with the shape and atoms relaxed, at 0 K", "program": "dft", "known_error": "In our tests of r²SCAN on three strongly magnetic metals, the net moment's fall with pressure was within 12% of the measured one in two of them, but three times too small in YFe₂, and in 29 crystals whose d ln m/d ln V was 1 or more, another meta-GGA found no magnetic order in half, and typically differed by a factor of two in the rest."}, "notes": ["The values leave out spin–orbit coupling.", "The remaining notes are on the crystal's structure and ground state.", "r²SCAN+U can choose the wrong magnetic order, or give one to a crystal that really has none."], "caution": "Some of these results are doubtful; see the notes after them.", "structure": {"cell": {"a": 4.717, "c": 9.172}, "sites": [["Cr", "2a", 0, 0, 0], ["Ta", "4e", 0, 0, 0.3348], ["O", "4f", 0.3053, 0.3053, 0], ["O", "8j", 0.3007, 0.3007, 0.3293]], "relaxed_in": "r²SCAN+U (U = 1 eV on Cr)", "starting_structure": "a calculated one from the Materials Project"}, "values": {"log_moment_slope_with_log_volume": 0.21, "hydrostatic_bulk_modulus_GPa": 166}, "ground_state": {"method": "r²SCAN+U", "program": "dft", "energy_above_hull_meV_per_atom": 27, "magnetic_order": "ferromagnetic", "kind_of_order_is_decided_in_this_method": false}, "notes_on_the_results": {"notes": ["With 2% less and more volume (steps of 0.02 in ln V), and the shape and atoms relaxed, in the same magnetic order, the pressure changes by +3.43 and −3.22 GPa, which is a bulk modulus of 166 GPa. Each 1% of volume changes a by 0.41% and c by 0.18%.", "The integral of the spin density's size, which is 0.47 μB per atom, changes by −0.70% when squeezed and by +0.15% when stretched, so d ln m/d ln V is 0.21. The net moment doesn't change.", "Its elastic constants didn't settle whether the structure is mechanically stable, and these results are for it with its symmetry kept.", "The remaining notes are on the crystal's structure and ground state.", "The lowest calculated mixture of competing phases rests on the fitted energy of Cr, with which that metal's compounds are usually off by 0.1 eV for each of its atoms, and seldom by over 0.3. Alloys and other metal-rich compounds of Cr are left out in r²SCAN+U, and one of them might lower the mixture.", "The magnetic order is undecided, since the lowest states are too close to rank with confidence.", "The crystal comes out as a metal with its U, which suits insulators: a U favours moments, and an order of charges or orbitals that would open a gap can be missed."]}, "run_times": {"this_property": ["r²SCAN+U relaxation in a fixed cell, 7 runs (18 atoms, 432 k-points, spin-polarised): from 24 s (2 steps) to 58 s (6 steps) on 16 vCPUs (AMD EPYC), summing to 4.5 min."]}}